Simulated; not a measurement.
{"formula": "C12H12Dy2N2O16", "space_group": "P-1", "property": "surface energy and band edges", "of": {"face": "(1 0 -1)", "termination": "H (out of HO), with H (out of DyH) at 0.37 Å, half a plane of O at 0.74 Å, H at 1.56 Å, O at 1.84 Å, half a plane of O at 2.02 Å, Dy (out of DyH) at 2.37 Å, 2 C at 2.53 Å, O (out of HO) at 2.72 Å and H at 2.84 Å beneath it as cut"}, "method": {"name": "r²SCAN+rVV10 on a slab, with HSE06 for the band edges that are marked so", "program": "our DFT code", "known_error": "In our tests on ten faces, ionisation energies were on average 0.4 eV off in HSE06 and 0.8 in r²SCAN, and up to 1.1 and 1.7 too low (MgO), and seven faces' affinities 0.3 and 0.4 eV off on average, and up to 0.9 and 1.2; the surface energy is untested."}, "notes": ["The band edges are the crystal's own, and leave out the face's states in the gap.", "The cut isn't flat, but goes round some atoms.", "The cut breaks 5.8 Dy–O (2.27 to 2.33 Å) bonds per nm², besides 5.8 H···O (1.79 to 1.88 Å) hydrogen bonds, for the two new faces together.", "The band edges leave out the 4f levels of Dy, which may really lie in the gap and set the ionisation energy or the affinity.", "The slab is bare and stoichiometric. A learned potential (PET-OMat) chose its cut and starting positions, from which r²SCAN+rVV10 relaxed it, with its middle held. A reconstruction may have been missed.", "The remaining notes are on the crystal's structure and ground state.", "Dy is calculated as trivalent, with its 4f electrons held in the core, so their moment and levels are left out. Its PAW file is pslibrary's, regenerated with an added f projector that was set by agreement with VASP.", "The gap in r²SCAN+rVV10 is usually too narrow, but the 4f levels that are left out, above all Pr's and Tb's, can really lie inside a wide gap, and make the real one narrower still."], "caution": "Some of these results are doubtful; see the notes after them.", "structure": {"cell": {"a": 6.619, "b": 7.749, "c": 9.122, "alpha": 95.53, "beta": 112.1, "gamma": 94.25}, "sites": [["N", "2i", 0.0673, 0.3758, 0.4104], ["H", "2i", 0.0204, 0.8246, 0.7814], ["H", "2i", 0.0384, 0.7774, 0.4503], ["H", "2i", 0.068, 0.435, 0.908], ["H", "2i", 0.1071, 0.239, 0.8874], ["H", "2i", 0.2391, 0.2944, 0.272], ["H", "2i", 0.2473, 0.7375, 0.6281], ["Dy", "2i", 0.379, 0.7655, 0.2153], ["C", "2i", 0.0971, 0.6778, 0.5283], ["C", "2i", 0.1253, 0.2372, 0.32], ["C", "2i", 0.1621, 0.5387, 0.4347], ["C", "2i", 0.2363, 0.0996, 0.4208], ["C", "2i", 0.3897, 0.0372, 0.9832], ["C", "2i", 0.417, 0.5304, 0.9244], ["O", "2i", -0.0048, 0.6833, 0.0951], ["O", "2i", 0.2404, 0.956, 0.3475], ["O", "2i", 0.3023, 0.5818, 0.38], ["O", "2i", 0.2804, 0.9918, 0.0614], ["O", "2i", 0.2824, 0.6263, 0.9461], ["O", "2i", 0.3148, 0.1363, 0.5702], ["O", "2i", 0.3378, 0.139, 0.8788], ["O", "2i", 0.4257, 0.4771, 0.7936]], "relaxed_in": "r²SCAN+rVV10", "starting_structure": "a measured one from the Crystallography Open Database", "slab": {"atoms": 132, "thickness_A": 18.6, "surface_cell": {"a": 7.75, "b": 9.03, "gamma": 98.7}}}, "values": {"surface_energy_J_per_m2": 0.67, "ionisation_energy_eV": 7.16, "electron_affinity_eV": 3.49, "ionisation_energy_hse06_eV": 7.9, "electron_affinity_hse06_eV": 3.03, "gap_at_face_eV": 2.75, "filled_surface_states_above_valence_top_eV": 0.91, "tensile_surface_stress_averaged_over_directions_N_per_m": 0.3, "outer_atoms_move_out_from_slab_middle_A": {"H": -0.13}}, "ground_state": {"method": "r²SCAN+rVV10", "program": "our DFT code", "energy_above_hull_meV_per_atom": 122, "magnetic_order_without_4f_moments": "none"}, "notes_on_the_results": {"notes": ["Relaxing moves O atoms by up to 2.2 Å, so the values are of a face that has rearranged, and may no longer end as it was cut."]}, "run_times": {"this_property": ["The learned potential PET-OMat, first guess at the structure, which DFT may not use (44 atoms): 22 s on 4 vCPUs (Intel Xeon).", "The learned potential PET-OMat, screening and relaxations of candidate slabs, 4 runs: from 5.2 min (at most 128 atoms, 1 face) to 20 min (at most 200 atoms, 9 faces) on 16 vCPUs, summing to 43 min.", "Our DFT code, r²SCAN+rVV10 relaxation in a fixed cell, 6 runs (6 k-points, cell with vacuum): from 80 s (88 atoms, 11 steps) to 3.3 min (132 atoms, 9 steps) on 16 vCPUs (Intel Xeon), summing to 15 min.", "Our DFT code, r²SCAN+rVV10 single point, 13 runs: from 17 s (44 atoms, 36 k-points) to 2.2 min (132 atoms, 9 k-points, cell with vacuum) on 16 vCPUs, summing to 11 min.", "Our DFT code, r²SCAN+rVV10 single point with band energies, 5 runs: from 7 s (44 atoms, 12 k-points, bands at 1 k-point) to 5.0 min (220 atoms, 6 k-points, bands at 17 k-points, cell with vacuum) on 16 vCPUs, summing to 7.6 min.", "Our DFT code, HSE06 single point with band energies (44 atoms, 12 k-points, bands at 2 k-points): 3.1 min on 16 vCPUs (Intel Xeon).", "Our DFT code, HSE06 single point (132 atoms, 2 k-points, cell with vacuum): 46 min on 32 vCPUs (Intel Xeon).", "Our DFT code, HSE06 single point, 2 runs (88 atoms, 4 k-points, cell with vacuum): 33 min to 1.9 h each on 16 vCPUs (Intel Xeon).", "Together these used 85 vCPU-hours.", "These runs were for 3 cuts of its faces together."]}}